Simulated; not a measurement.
{"formula": "La2TiPt3Ga4", "space_group": "P-4m2", "property": "orbital make-up of the electronic states", "method": {"name": "r²SCAN, with Löwdin's projections of the states", "program": "our DFT code", "known_error": "In our tests on 61 crystals, our DFT code and VASP agreed within 0.05 eV on a centre and 1 point on a share nine times in ten, but another choice of orbitals often changes a share by 10 to 60% of itself, and typically moves a centre by 0.1 eV, or by 0.3 for an early metal's d and 0.7 for a metal's p."}, "notes": ["Our DFT code projects the states on free atoms' orbitals, made orthogonal by Löwdin's method, and our own script averages over energy, so counts and shares are approximate.", "A shell's centre is the mean energy of the middle 80% of its filled states, over all its element's atoms, and its marks are the means around their 10% and 90% points. Its count includes its share of the bonds, so a formally empty shell has one too.", "Energies are from the Fermi level, and states are counted down to −12 eV, or −17 for La 5d, Ti 3d, Ga 4s and Ga 4p. A shell may have gaps between its marks, so its centre is a mean and needn't be a level. Weight in a distant band can pull a mark far out, and the centre too.", "Densities of states are of both spins, and are converged to about 5%, except beside narrow peaks and in dips. Those at the Fermi level are averaged over about 0.1 eV, so beside a steep edge they take in its tail.", "The rest of the states lies in shells that aren't named, such as most elements' outer s, or in no orbital, as between the atoms. Most metals' empty p shells aren't projected on, so their neighbours' counts and shares take in part of that weight.", "The d shell of La is wide enough to take in part of the neighbours' states, so its weight in the filled states and at the Fermi level can be too high.", "The f shell of La is empty in the free atom, so its count is mixed in from other states, and its weight in the filled states and at the Fermi level depends much on the projection.", "These states are calculated without spin–orbit coupling, which would split Pt 5d."], "structure": {"cell": {"a": 4.24, "c": 11.002}, "sites": [["La", "2g", 0, 0.5, 0.2538], ["Ti", "1a", 0, 0, 0], ["Pt", "1b", 0.5, 0.5, 0], ["Pt", "2g", 0, 0.5, 0.6288], ["Ga", "1c", 0.5, 0.5, 0.5], ["Ga", "1d", 0, 0, 0.5], ["Ga", "2g", 0, 0.5, 0.8591]], "relaxed_in": "r²SCAN", "starting_structure": "a calculated one from the Alexandria database"}, "values": {"filled_shells": {"La 5d": {"electrons_per_atom": 2.1, "centre_eV": -2.53, "lower_mark_eV": -6.8, "upper_mark_eV": -0.3}, "La 4f": {"electrons_per_atom": 0.2, "centre_eV": -1.75, "lower_mark_eV": -4.7, "upper_mark_eV": -0.2}, "Ti 3d": {"electrons_per_atom": 2.8, "centre_eV": -1.25, "lower_mark_eV": -4.6, "upper_mark_eV": -0.2}, "Pt 5d": {"electrons_per_atom": 8.9, "centre_eV": -3.58, "lower_mark_eV": -5.0, "upper_mark_eV": -2.1}, "Ga 4s": {"electrons_per_atom": 1.2, "centre_eV": -6.61, "lower_mark_eV": -8.9, "upper_mark_eV": -1.8}, "Ga 4p": {"electrons_per_atom": 2.2, "centre_eV": -2.82, "lower_mark_eV": -6.5, "upper_mark_eV": -0.4}}, "states_at_the_fermi_level_per_eV_per_atom": 0.62, "mean_states_per_eV_per_atom_in_ranges_from_the_fermi_level": {"−1.5 to 0 eV": 0.65, "−0.3 to 0 eV": 0.61, "0 to 0.3 eV": 0.64, "0 to 1.5 eV": 0.67}, "shares_at_the_fermi_level_percent": {"Ga 4p": 29, "Ti 3d": 22, "La 5d": 20, "Pt 5d": 15, "La 4f": 4, "Ga 4s": 3, "the rest": 6}, "states_at_the_fermi_level_per_eV_per_atom_of_its_element": {"La 5d": 0.6, "La 4f": 0.11, "Ti 3d": 1.38, "Pt 5d": 0.32, "Ga 4s": 0.054, "Ga 4p": 0.45}}, "ground_state": {"method": "r²SCAN", "program": "our DFT code", "energy_above_hull_meV_per_atom": 60, "magnetic_order": "none"}, "notes_on_the_results": {"notes": ["Within 1.5 eV of the Fermi level the density of states, per eV and atom and averaged over about 0.1 eV, is highest (0.96) at −0.90 eV. It stays above half of that from −1.13 to +0.58 eV. Within 1.5 eV of the Fermi level it is lowest (0.27) at the lower end of that range."]}, "run_times": {"this_property": ["Our DFT code, r²SCAN single point with density of states (10 atoms, 324 k-points, 1,536-point k-mesh for the density of states): 43 s on 16 vCPUs (AMD EPYC)."]}}